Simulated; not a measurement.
{"formula": "Ge3TeSe2", "space_group": "P3m1", "property": "Seebeck coefficient against doping and temperature", "of": {"carriers": "holes"}, "method": {"name": "Boltzmann equation at a constant relaxation time, on HSE06's bands with spin–orbit coupling, as our own script fitted them to its levels and r²SCAN's", "program": "The DFT code and BoltzTraP2 26.3.1", "known_error": "In our tests on 16 doped crystals with gaps under 1 eV in r²SCAN, it missed 66 measured coefficients by 20 μV/K in the median, and nine in ten by under 70. Our checks add no k-points between the lines that a note describes, so a value can occasionally be off by several times what they show, above all where many bands cross near an edge, as in a supercell."}, "notes": ["The undoped values hang on the gap, and the coefficient above all on the assumption that electrons and holes have the same relaxation time. At 300 K they hold only for a perfect crystal, since a real one's defects can outnumber so few carriers.", "Each mass is that of one parabolic band with as many holes and the same conductivity or Seebeck coefficient. Those are of the holes alone, and count the undoped crystal's own among them.", "The values without an axis are for grains of all orientations side by side.", "While one sign of carrier conducts, the coefficient depends on how the relaxation time changes with energy, and not on its length. The second set of values has scattering in proportion to the density of states, which in doped crystals missed measurements by more, nearly always falling short, and sometimes had the wrong sign.", "Doping only moves the Fermi level in the static crystal's bands, which is crude at 10²¹ per cm³. Phonon drag and polarons are left out, and whether the crystal can be so doped or so heated isn't calculated.", "The remaining notes are on the crystal's structure and ground state.", "Without spin–orbit coupling, a narrow gap in r²SCAN+rVV10 of a compound of Sb, Te, Hg or Tl can be too wide as well as too narrow.", "With spin–orbit coupling a gap in r²SCAN+rVV10 is usually too narrow, so it needn't be nearer the real one than the gap without."], "caution": "Some of these results are doubtful; see the notes after them.", "values": {"net_doping_per_cm3": [1e+18, 1e+19, 1e+20, 1e+21], "seebeck_coefficient_microvolt_per_K": {"300 K": [469, 273, 94, 43], "600 K": [464, 358, 176, 75], "900 K": [-12, 336, 240, 102]}, "seebeck_coefficient_with_scattering_by_density_of_states_microvolt_per_K": {"300 K": [427, 236, 78, 34], "600 K": [365, 313, 127, 49], "900 K": [-120, 236, 171, 61]}, "seebeck_coefficient_by_axis_microvolt_per_K": {"a": {"300 K": [470, 274, 92, 38], "600 K": [496, 351, 166, 69], "900 K": [100, 354, 226, 95]}, "c": {"300 K": [462, 269, 124, 56], "600 K": [236, 418, 254, 94], "900 K": [-260, 246, 314, 121]}}, "conductivity_over_relaxation_time_1e18_per_ohm_m_s": {"300 K": [0.098, 0.96, 8.4, 72], "600 K": [0.095, 0.84, 7.8, 72], "900 K": [0.5, 0.9, 7.5, 70]}, "conductivity_over_relaxation_time_by_axis_1e18_per_ohm_m_s": {"a": {"300 K": [0.13, 1.3, 12, 80], "600 K": [0.12, 1.1, 10, 79], "900 K": [0.51, 1.1, 9.5, 77]}, "c": {"300 K": [0.023, 0.22, 1.9, 57], "600 K": [0.035, 0.25, 2.7, 57], "900 K": [0.46, 0.45, 3.5, 57]}}, "undoped_seebeck_coefficient_microvolt_per_K": {"300 K": -172, "600 K": -126, "900 K": -95}, "undoped_seebeck_coefficient_with_scattering_by_density_of_states_microvolt_per_K": {"300 K": -485, "600 K": -270, "900 K": -179}, "undoped_seebeck_coefficient_by_axis_microvolt_per_K": {"a": {"300 K": 224, "600 K": 66, "900 K": 15}, "c": {"300 K": -888, "600 K": -481, "900 K": -309}}, "undoped_conductivity_over_relaxation_time_1e18_per_ohm_m_s": {"300 K": 9.3e-05, "600 K": 0.049, "900 K": 0.51}, "undoped_conductivity_over_relaxation_time_by_axis_1e18_per_ohm_m_s": {"a": {"300 K": 8.9e-05, "600 K": 0.047, "900 K": 0.5}, "c": {"300 K": 9.9e-05, "600 K": 0.051, "900 K": 0.52}}, "undoped_carriers_of_each_sign_per_cm3": {"300 K": 390000000000000.0, "600 K": 2.2e+17, "900 K": 2.5e+18}, "fermi_level_below_the_valence_band_top_eV": {"300 K": [-0.08, -0.02, 0.08, 0.34], "600 K": [-0.21, -0.09, 0.05, 0.34], "900 K": [-0.28, -0.18, 0.01, 0.33]}, "conductivity_mass_in_electron_masses": {"300 K": [0.29, 0.29, 0.33, 0.39], "600 K": [0.33, 0.34, 0.36, 0.39], "900 K": [0.36, 0.36, 0.37, 0.4]}, "seebeck_mass_in_electron_masses": {"300 K": [0.83, 0.82, 0.72, 1.4], "600 K": [0.81, 0.81, 0.84, 1.3], "900 K": [0.92, 0.92, 0.97, 1.2]}, "highest_power_factor_over_relaxation_time_1e10_W_per_m_K2_s": {"300 K": 15, "600 K": 43, "900 K": 75}, "doping_at_that_power_factor_per_cm3": {"300 K": 7e+20, "600 K": 8e+20, "900 K": 8e+20}, "seebeck_coefficient_at_that_power_factor_microvolt_per_K": {"300 K": 54, "600 K": 89, "900 K": 118}, "with_a_coefficient_of_at_least_100_microvolt_per_K": {"highest_power_factor_over_relaxation_time_1e10_W_per_m_K2_s": {"300 K": 9.5, "600 K": 41}, "doping_at_that_power_factor_per_cm3": {"300 K": 4e+19, "600 K": 6e+20}, "seebeck_coefficient_at_that_power_factor_microvolt_per_K": {"300 K": 167, "600 K": 101}}, "gap_of_these_bands_eV": 0.55}, "structure": {"cell": {"a": 4.007, "c": 10.456}, "sites": [["Ge", "1a", 0, 0, 0], ["Ge", "1b", "1/3", "2/3", 0.323], ["Ge", "1c", "2/3", "1/3", 0.6801], ["Te", "1a", 0, 0, 0.4702], ["Se", "1b", "1/3", "2/3", 0.8038], ["Se", "1c", "2/3", "1/3", 0.1246]], "relaxed_in": "r²SCAN+rVV10", "starting_structure": "a calculated one from the Open Quantum Materials Database"}, "ground_state": {"method": "r²SCAN+rVV10", "program": "dft", "energy_above_hull_meV_per_atom": 55, "magnetic_order": "none"}, "notes_on_the_results": {"notes": ["The bands are r²SCAN's, corrected by a fit to HSE06's own levels at 39 k-points. Near the edges the fit misses a point that is left out of it by about 6 meV, on average.", "The bands have a gap of 0.55 eV, against a gap of 0.44 eV in r²SCAN with spin–orbit coupling. HSE06 was made self-consistent on a thin k-mesh, which can widen a narrow gap by about 0.05 eV.", "Within 0.3 eV of their top, the valence bands have maxima at a point near k = (0, 0.07, 0.19) (6 valleys, in one spin–orbit branch), at a point near k = (0, 0.07, 0.17) (6 valleys, in one spin–orbit branch, 0.20 eV lower) and at L (3 valleys, 0.21 eV lower). Here k is in the reciprocal axes of the conventional cell. Valleys with a barrier of under 15 meV between them count as one. Where the coupling parts the spins, a valley that is named for a point may lie beside it. Where two bands cross, the interpolation can make the crossing look like a valley.", "The sums count the calculated bands' states within 1.2 eV of the band edges, with BoltzTraP2's limit on the Fermi function's argument (fd._FD_XMAX) set to 60. For the second set, our script finds the mean squared velocity at each energy in bins of 0.005 meV, on up to eight randomly shifted k-meshes.", "BoltzTraP2 interpolated the bands from 1,691 k-points that symmetry leaves distinct, and misses further points near the edges by about 2 meV. The crystal's lattice planes lie up to 10.5 Å apart, so each k-point near a band edge was put on a line of 12 across the zone, at right angles to those planes. As a check, the sums were repeated with lines of half as many, and with a Fourier series that is smoother from one line to the next, each time with other random shifts. That changes the given tables of Seebeck coefficients and conductivities by 2% or less, with a coefficient's size taken as at least 86 μV/K and at most 500.", "The undoped crystal's own electrons and holes change the coefficient by 10 μV/K or more up to 10¹⁸ per cm³ at 600 K and up to 10¹⁹ at 900 K, and the second set's often at heavier doping and lower temperature too. Those values, of which some even have their sign reversed, hang on the gap, and on giving electrons and holes the same relaxation time.", "The highest power factor is sought among the dopings of 10¹⁷ to 10²¹ per cm³ that give the coefficient the carriers' own sign, and leave the Fermi level within 0.5 eV of the gap. At 300 and 600 K its coefficient is under 100 μV/K in size, so the carriers' own conduction of heat would leave a poor thermoelectric."]}, "run_times": {"this_property": ["r²SCAN single point, 2 runs (6 atoms): 5 s (72 k-points) and 8 s (243 k-points) on 4 vCPUs.", "r²SCAN single point with band energies (6 atoms, 192 k-points, bands at 124 k-points): 11 s on 16 vCPUs (Intel Xeon).", "r²SCAN single point with band energies, 2 runs (6 atoms, 192 k-points): 6 s (bands at 15 k-points) and 14 s (bands at 39 k-points) on 4 vCPUs.", "r²SCAN+SOC single point with band energies, 7 runs (6 atoms, 144 k-points): from 10 s (bands at 31 k-points) to 25 s (bands at 130 k-points) on 16 vCPUs (AMD EPYC), summing to 2.3 min.", "r²SCAN+SOC single point with band energies, 3 runs (6 atoms, 144 k-points): from 15 s (bands at 7 k-points) to 16 s (bands at 10 k-points) on 4 vCPUs (AMD EPYC), summing to 46 s.", "Gaussian-process model of a hybrid's correction to the bands, 3 runs: 3 to 4 s each on 4 vCPUs (AMD EPYC), summing to 10 s.", "HSE06+SOC single point with band energies, 2 runs (6 atoms, 36 k-points, light settings): 1.7 min (bands at 18 k-points) and 2.5 min (bands at 14 k-points) on 16 vCPUs (AMD EPYC).", "r²SCAN+SOC single point with band energies, 8 runs (6 atoms, 144 k-points, bands at 134 k-points): 43 to 62 s each on 16 vCPUs (Intel Xeon), summing to 6.5 min.", "BoltzTraP2, band interpolation and Boltzmann transport, 3 runs (6 atoms, 12 bands): from 36 s (1,691 irreducible k-points) to 63 s (1,526 irreducible k-points) on 4 vCPUs (AMD EPYC), summing to 2.6 min.", "BoltzTraP2, band interpolation and search for valleys (6 atoms, 12 bands, 625 irreducible k-points): 24 s on 4 vCPUs (AMD EPYC).", "Together these used 3.8 vCPU-hours."]}}